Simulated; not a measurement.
{"material": "amorphous SiO₂/largely crystalline HfO₂ with an oxide layer of 75% Tl and 25% La", "family": "dipole layers between amorphous silica and largely crystalline hafnia", "design": {"dopant": "Tl", "codopant": "La", "share": 25}, "added_cations_1e14_per_cm2": {"La": 1.81, "Tl": 5.44}, "method": "Learned potentials made this structure. NEP89 quenched the two films, and PET-MAD relaxed them, and then, with every mass set to 25 u, melted the middle of the stack at 5000 K, held it at 3200 K for 4.5 ps, cooled it to 1400 K in 9 ps and then to 100 K, and relaxed it. r²SCAN at 500 eV (PAW, Γ point, dipole correction) then relaxed it for up to 12 steps, towards 0.12 eV/Å. Atoms tagged 0 stayed where the potentials put them, and those tagged 2 moved as one body. The undoped stacks' and crystalline oxides' values were calculated beforehand in the DFT code, with the same PAW files. A threshold shift is the vacuum step of a blank, which is the same stack with a layer of HfO₂, less this stack's.", "check_against_measurements": "This method missed its check: for six elements, differences between mean shifts were 0.32 V off, where 0.25 was allowed and predicting no change gives 0.44. That supports a large change's direction, and not its size. The other quantities are unchecked. No measured shift was compared for Tl.", "limits": "There is no silicon channel, gate metal or fixed charge, and the layer was put at the interface by hand. The potentials have no explicit long-range electrostatics. PET-MAD's energies favour large dipoles more than r²SCAN's do, so it probably exaggerates differences between layers. The slab's free faces can set its gap. The melt's height is fixed by an assumed volume for each oxide, which the added thickness mostly repeats.", "note": "This is one small glass. Its step scatters from glass to glass by 0.6 to 1.2 V, depending on the layer, so only the mean of many is a prediction. A state's shares are as the DFT code divides it among the atoms, and another division would give other shares.", "zero_of_the_shifts": "The blank only adds HfO₂ to HfO₂, which should shift nothing, yet its vacuum step lies 0.26 ± 0.05 V from that of the stack with no layer, for an unknown cause. So the zero of these shifts is unsure by about that much, and those from the blank were mostly more negative than the measured ones.", "threshold_shift_of_all_cells_V": {"mean": -1.09, "standard_error": 0.087, "cells": 125, "mean_from_the_stack_with_no_layer": -0.82}, "r2SCAN": {"vacuum_step_hafnia_less_silica_eV": 1.337, "slab_gap_eV": 2.363, "highest_filled_state_shares": {"Si": 0.0, "O": 0.73, "Hf": 0.03, "Tl": 0.22, "La": 0.01}, "lowest_empty_state_shares": {"Si": 0.06, "O": 0.38, "Hf": 0.0, "Tl": 0.55, "La": 0.0}, "threshold_shift_V": -3.178, "largest_force_left_eV_per_angstrom": 1.032, "dopants": {"La": {"effective_coordination_number": 5.96, "oxygen_bond_angstrom": 2.43, "share_of_its_oxygens_on_Si": 0.09, "share_of_its_oxygens_on_Hf": 0.91}, "Tl": {"effective_coordination_number": 3.07, "oxygen_bond_angstrom": 2.558, "share_of_its_oxygens_on_Si": 0.56, "share_of_its_oxygens_on_Hf": 0.44}}, "Si_O_Si_bridges": 46, "oxygens_on_one_Si": 4, "O_O_bonds": 0}, "structure_from_the_learned_potentials": {"cell_angstrom": [10.5, 10.5, 29.0], "elements": "Si O O O O Si Si O O O Si O Si O O Si Si O Si Si O O O O O O O Si O O Si O O O O O O O Si O Si Si O O Si O Si O O O O Si O O O O Si O O O Si O O Si O O Si O O Si Si Si O O O O Hf O O Hf Hf O O O O O Hf O O O O O Hf O O O Hf O O O O O O Hf O O Hf Hf Hf O O O O O Hf O O Hf Hf Hf O O Hf O O Hf O O O O Hf Hf O O Hf O Hf O Hf Hf O Hf Hf O O O O Tl La Tl O Tl O O Tl Tl La Tl", "tags": "11111010010010001101010101001101001111001001101010010010000111100101101111211121121112111212112221221111212212122111111222222121212211222212222211111111111111", "positions_angstrom": [[9.414, 4.105, 11.505], [6.7, 7.543, 11.957], [1.752, 8.623, 11.394], [8.849, 6.678, 13.216], [8.375, 4.254, 12.73], [1.683, 9.349, 5.811], [9.296, 6.653, 9.574], [3.358, 4.165, 8.407], [4.925, 0.256, 5.569], [8.858, 7.789, 10.646], [9.61, 0.079, 5.995], [5.833, 0.377, 8.035], [3.531, 1.964, 11.385], [0.012, 7.313, 8.687], [5.95, 8.423, 5.239], [5.747, 9.278, 8.305], [7.66, 2.588, 9.769], [2.925, 3.41, 11.898], [7.364, 8.308, 6.083], [6.391, 0.957, 11.813], [2.105, 6.207, 7.654], [0.418, 3.988, 12.182], [8.967, 1.576, 5.817], [9.597, 0.79, 14.435], [4.511, 8.769, 7.36], [5.552, 8.782, 9.821], [7.072, 8.589, 7.667], [4.584, 9.181, 5.766], [9.031, 2.794, 10.67], [2.559, 0.702, 11.782], [1.116, 0.447, 8.116], [5.018, 1.868, 12.113], [8.209, 4.13, 6.508], [3.106, 8.949, 5.088], [7.038, 5.31, 14.777], [2.24, 6.039, 12.16], [6.899, 1.238, 10.325], [5.792, 9.98, 12.109], [8.014, 2.541, 6.739], [8.266, 6.064, 8.408], [8.308, 7.791, 12.2], [0.682, 6.831, 7.283], [0.907, 7.991, 6.204], [10.456, 0.181, 11.997], [5.553, 8.555, 11.426], [1.533, 2.036, 8.101], [9.125, 0.239, 13.019], [8.243, 2.182, 8.311], [1.608, 4.786, 9.99], [2.145, 10.183, 7.123], [6.48, 2.259, 6.332], [1.328, 10.235, 11.235], [10.131, 0.107, 7.553], [10.202, 5.732, 6.627], [8.602, 9.198, 12.902], [7.892, 6.78, 5.914], [8.597, 5.654, 6.858], [3.987, 2.076, 7.141], [8.492, 9.428, 5.676], [9.553, 5.38, 10.518], [1.807, 4.558, 11.58], [3.29, 6.709, 9.887], [6.699, 3.844, 9.857], [5.31, 1.259, 6.773], [0.48, 10.253, 5.117], [3.606, 1.99, 9.768], [3.064, 2.584, 8.339], [1.195, 10.441, 9.642], [4.176, 7.905, 11.968], [2.675, 5.5, 8.974], [2.794, 7.359, 11.339], [8.461, 5.275, 14.057], [0.081, 9.998, 16.608], [8.987, 0.189, 18.438], [2.06, 9.278, 22.098], [9.046, 8.156, 18.204], [7.317, 9.327, 18.603], [7.44, 2.186, 16.105], [9.058, 9.278, 22.097], [3.771, 9.352, 18.51], [2.049, 6.798, 19.756], [3.81, 8.952, 23.911], [9.319, 5.376, 18.154], [3.847, 2.7, 20.091], [2.014, 8.177, 18.178], [2.055, 1.305, 21.897], [0.39, 4.09, 18.621], [0.329, 5.352, 20.26], [3.809, 5.356, 20.255], [5.559, 4.026, 22.097], [7.422, 10.028, 16.494], [9.06, 4.03, 22.1], [5.616, 6.681, 19.732], [7.319, 7.907, 20.046], [3.808, 1.259, 23.851], [0.308, 6.511, 23.861], [3.81, 10.391, 22.38], [7.34, 2.647, 19.518], [7.309, 6.51, 23.856], [2.06, 4.03, 22.095], [3.829, 7.85, 19.936], [7.286, 0.17, 20.279], [3.808, 0.157, 20.228], [5.583, 1.597, 19.773], [0.311, 3.7, 23.91], [0.295, 7.861, 20.008], [5.558, 7.805, 23.487], [0.308, 10.393, 22.381], [8.954, 0.831, 16.438], [7.307, 3.7, 23.912], [0.338, 0.167, 20.226], [0.308, 8.953, 23.91], [9.056, 1.306, 21.9], [2.108, 0.17, 18.322], [3.764, 4.107, 18.625], [5.322, 5.403, 18.112], [0.29, 2.705, 20.088], [9.049, 1.622, 19.814], [9.031, 6.701, 19.744], [9.058, 7.806, 23.487], [9.06, 6.557, 21.903], [3.81, 6.51, 23.859], [5.558, 2.554, 23.486], [5.556, 1.305, 21.9], [0.308, 1.26, 23.853], [2.092, 1.527, 19.786], [7.307, 8.951, 23.911], [2.05, 5.387, 18.248], [5.556, 6.553, 21.903], [9.588, 2.611, 17.746], [9.059, 2.554, 23.486], [2.058, 7.807, 23.491], [2.083, 2.906, 18.196], [7.31, 5.426, 20.188], [0.309, 5.145, 22.388], [5.56, 9.276, 22.095], [3.81, 5.143, 22.385], [7.309, 1.259, 23.857], [0.347, 9.401, 18.572], [7.309, 5.142, 22.385], [2.057, 6.557, 21.906], [2.059, 2.555, 23.483], [7.31, 10.393, 22.383], [3.808, 3.701, 23.911], [7.727, 1.108, 12.725], [5.587, 0.163, 18.369], [5.139, 2.717, 17.837], [4.944, 7.252, 15.969], [5.528, 0.906, 16.192], [10.389, 7.213, 16.103], [4.037, 9.601, 16.482], [5.803, 5.35, 8.387], [5.648, 8.11, 18.167], [9.654, 4.902, 15.046], [2.018, 0.112, 15.45], [5.588, 4.922, 12.836], [7.364, 4.055, 17.499], [0.744, 3.253, 14.948]]}, "structure_after_r2SCAN": {"cell_angstrom": [10.5, 10.5, 29.0], "elements": "Si O O O O Si Si O O O Si O Si O O Si Si O Si Si O O O O O O O Si O O Si O O O O O O O Si O Si Si O O Si O Si O O O O Si O O O O Si O O O Si O O Si O O Si O O Si Si Si O O O O Hf O O Hf Hf O O O O O Hf O O O O O Hf O O O Hf O O O O O O Hf O O Hf Hf Hf O O O O O Hf O O Hf Hf Hf O O Hf O O Hf O O O O Hf Hf O O Hf O Hf O Hf Hf O Hf Hf O O O O Tl La Tl O Tl O O Tl Tl La Tl", "tags": "11111010010010001101010101001101001111001001101010010010000111100101101111211121121112111212112221221111212212122111111222222121212211222212222211111111111111", "positions_angstrom": [[9.442, 4.105, 11.507], [6.699, 7.572, 11.891], [1.725, 8.604, 11.41], [8.838, 6.658, 13.107], [8.349, 4.222, 12.674], [1.683, 9.349, 5.811], [9.305, 6.65, 9.575], [3.358, 4.165, 8.407], [4.925, 0.256, 5.569], [8.843, 7.807, 10.592], [9.61, 0.079, 5.995], [5.833, 0.377, 8.035], [3.537, 1.94, 11.381], [0.012, 7.313, 8.687], [5.95, 8.423, 5.239], [5.747, 9.278, 8.305], [7.746, 2.539, 9.805], [2.911, 3.372, 11.892], [7.364, 8.308, 6.083], [6.44, 0.956, 11.849], [2.105, 6.207, 7.654], [0.423, 4.032, 12.202], [8.967, 1.576, 5.817], [9.968, 0.68, 14.251], [4.511, 8.769, 7.36], [5.526, 8.811, 9.817], [7.072, 8.589, 7.667], [4.584, 9.181, 5.766], [9.132, 2.774, 10.654], [2.574, 0.668, 11.755], [1.116, 0.447, 8.116], [5.058, 1.875, 12.035], [8.209, 4.13, 6.508], [3.106, 8.949, 5.088], [6.577, 5.502, 14.154], [2.264, 6.028, 12.172], [7.017, 1.181, 10.367], [5.804, 9.997, 12.114], [8.014, 2.541, 6.739], [8.266, 6.064, 8.408], [8.301, 7.812, 12.15], [0.682, 6.831, 7.283], [0.907, 7.991, 6.204], [10.4, 0.159, 11.758], [5.54, 8.585, 11.428], [1.533, 2.036, 8.101], [9.224, 0.217, 12.948], [8.243, 2.182, 8.311], [1.623, 4.778, 9.998], [2.145, 10.183, 7.123], [6.48, 2.259, 6.332], [1.346, 10.212, 11.193], [10.131, 0.107, 7.553], [10.202, 5.732, 6.627], [8.617, 9.206, 12.854], [7.892, 6.78, 5.914], [8.597, 5.654, 6.858], [3.987, 2.076, 7.141], [8.492, 9.428, 5.676], [9.555, 5.371, 10.495], [1.821, 4.548, 11.596], [3.234, 6.744, 9.878], [6.78, 3.79, 9.907], [5.31, 1.259, 6.773], [0.48, 10.253, 5.117], [3.611, 1.984, 9.757], [3.064, 2.584, 8.339], [1.297, 10.374, 9.589], [4.165, 7.932, 11.95], [2.675, 5.5, 8.974], [2.779, 7.36, 11.354], [8.172, 5.342, 13.932], [0.997, 9.91, 16.392], [9.954, 0.147, 18.303], [3.009, 9.175, 21.985], [9.989, 8.083, 18.041], [8.228, 9.264, 18.46], [8.343, 2.14, 16.086], [10.007, 9.175, 21.984], [4.724, 9.296, 18.4], [2.993, 6.73, 19.648], [4.759, 8.849, 23.798], [10.306, 5.304, 18.017], [4.785, 2.622, 20.033], [2.967, 8.117, 18.068], [3.004, 1.202, 21.784], [1.367, 4.032, 18.49], [1.285, 5.271, 20.14], [4.759, 5.288, 20.15], [6.508, 3.923, 21.984], [8.359, 9.952, 16.4], [10.009, 3.927, 21.987], [6.545, 6.633, 19.616], [8.276, 7.818, 19.882], [4.758, 1.156, 23.738], [1.257, 6.408, 23.748], [4.76, 10.288, 22.267], [8.325, 2.533, 19.442], [8.258, 6.407, 23.743], [3.009, 3.927, 21.982], [4.763, 7.784, 19.832], [8.244, 0.065, 20.16], [4.739, 0.082, 20.089], [6.518, 1.518, 19.677], [1.261, 3.597, 23.797], [1.223, 7.797, 19.868], [6.508, 7.703, 23.374], [1.257, 10.29, 22.268], [9.857, 0.81, 16.32], [8.257, 3.597, 23.799], [1.268, 0.062, 20.124], [1.257, 8.851, 23.797], [10.006, 1.203, 21.787], [2.984, 0.127, 18.21], [4.713, 4.022, 18.555], [6.226, 5.364, 17.99], [1.19, 2.606, 19.906], [9.989, 1.48, 19.779], [9.982, 6.609, 19.616], [10.007, 7.703, 23.374], [10.009, 6.454, 21.79], [4.759, 6.407, 23.746], [6.507, 2.451, 23.373], [6.506, 1.202, 21.787], [1.258, 1.157, 23.74], [3.028, 1.46, 19.701], [8.256, 8.848, 23.798], [3.022, 5.322, 18.135], [6.506, 6.45, 21.79], [10.654, 2.62, 17.362], [10.008, 2.452, 23.373], [3.007, 7.704, 23.377], [3.062, 2.825, 18.114], [8.26, 5.332, 20.016], [1.258, 5.042, 22.274], [6.509, 9.173, 21.982], [4.759, 5.041, 22.272], [8.259, 1.156, 23.744], [1.287, 9.317, 18.454], [8.258, 5.039, 22.272], [3.007, 6.454, 21.793], [3.008, 2.452, 23.37], [8.259, 10.29, 22.27], [4.758, 3.598, 23.797], [7.765, 1.094, 12.804], [6.535, 0.095, 18.272], [6.096, 2.647, 17.817], [5.146, 6.943, 16.034], [6.447, 0.858, 16.08], [10.693, 7.627, 15.73], [4.85, 9.713, 16.379], [5.81, 5.474, 8.736], [6.535, 8.075, 18.056], [9.048, 5.024, 15.239], [2.916, 0.711, 15.825], [5.549, 4.924, 12.179], [8.266, 4.016, 17.544], [0.712, 3.988, 15.207]]}, "run_times": ["melt and quench of 2 cells with the learned potential PET-MAD, 64 runs (158 atoms): 2,806 to 4,915 s each on 4 vCPUs (AMD EPYC, Intel Xeon).", "r²SCAN relaxation, 125 runs (158 atoms): 82 to 870 s each on 16 vCPUs (AMD EPYC, Intel Xeon).", "HSE06 single point, 4 runs (158 atoms): 416 to 994 s each on 16 vCPUs (AMD EPYC, Intel Xeon)."]}